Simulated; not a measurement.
{"material": "amorphous SiO₂/largely crystalline HfO₂ with an oxide layer of 50% Ge and 50% La", "family": "dipole layers between amorphous silica and largely crystalline hafnia", "design": {"dopant": "Ge", "codopant": "La", "share": 50}, "added_cations_1e14_per_cm2": {"Ge": 3.63, "La": 3.63}, "method": "Learned potentials made this structure. NEP89 quenched the two films, and PET-MAD relaxed them, and then, with every mass set to 25 u, melted the middle of the stack at 5000 K, held it at 3200 K for 4.5 ps, cooled it to 1400 K in 9 ps and then to 100 K, and relaxed it. r²SCAN at 500 eV (PAW, Γ point, dipole correction) then relaxed it for up to 12 steps, towards 0.12 eV/Å. Atoms tagged 0 stayed where the potentials put them, and those tagged 2 moved as one body. The undoped stacks' and crystalline oxides' values were calculated beforehand in the DFT code, with the same PAW files. A threshold shift is the vacuum step of a blank, which is the same stack with a layer of HfO₂, less this stack's.", "check_against_measurements": "This method missed its check: for six elements, differences between mean shifts were 0.32 V off, where 0.25 was allowed and predicting no change gives 0.44. That supports a large change's direction, and not its size. The other quantities are unchecked. No measured shift was compared for Ge.", "limits": "There is no silicon channel, gate metal or fixed charge, and the layer was put at the interface by hand. The potentials have no explicit long-range electrostatics. PET-MAD's energies favour large dipoles more than r²SCAN's do, so it probably exaggerates differences between layers. The slab's free faces can set its gap. The melt's height is fixed by an assumed volume for each oxide, which the added thickness mostly repeats.", "note": "This is one small glass. Its step scatters from glass to glass by 0.6 to 1.2 V, depending on the layer, so only the mean of many is a prediction. A state's shares are as the DFT code divides it among the atoms, and another division would give other shares.", "zero_of_the_shifts": "The blank only adds HfO₂ to HfO₂, which should shift nothing, yet its vacuum step lies 0.26 ± 0.05 V from that of the stack with no layer, for an unknown cause. So the zero of these shifts is unsure by about that much, and those from the blank were mostly more negative than the measured ones.", "threshold_shift_of_all_cells_V": {"mean": -0.325, "standard_error": 0.071, "cells": 128, "mean_from_the_stack_with_no_layer": -0.06}, "r2SCAN": {"vacuum_step_hafnia_less_silica_eV": 0.508, "slab_gap_eV": 3.668, "highest_filled_state_shares": {"O": 0.94, "Si": 0.0, "Hf": 0.04, "Ge": 0.0, "La": 0.02}, "lowest_empty_state_shares": {"O": 0.65, "Si": 0.35, "Hf": 0.0, "Ge": 0.0, "La": 0.0}, "threshold_shift_V": -1.476, "largest_force_left_eV_per_angstrom": 0.224, "dopants": {"Ge": {"effective_coordination_number": 3.91, "oxygen_bond_angstrom": 1.754, "share_of_its_oxygens_on_Si": 0.0, "share_of_its_oxygens_on_Hf": 0.79}, "La": {"effective_coordination_number": 6.14, "oxygen_bond_angstrom": 2.467, "share_of_its_oxygens_on_Si": 0.28, "share_of_its_oxygens_on_Hf": 0.64}}, "Si_O_Si_bridges": 44, "oxygens_on_one_Si": 7, "O_O_bonds": 0}, "structure_from_the_learned_potentials": {"cell_angstrom": [10.5, 10.5, 30.0], "elements": "O O O Si O O Si O O Si Si Si O O Si Si O Si O Si O Si Si Si O O Si O Si O O O Si Si O O Si O O Si O O Si O O O O O O O O O O Si O Si Si O O Si O O O O O O O O Si O O O O Hf Hf O O O O O O O O Hf Hf O O Hf O O O Hf O O O O Hf Hf O O O O Hf O Hf O O O Hf O Hf Hf O O O O O Hf Hf Hf O O O Hf Hf O O Hf O Hf O O O Hf O Hf O O O O Hf O Hf O Ge O La O O Ge O La La O O O Ge La O O O O O O O Ge", "tags": "0110111100111100010000100000110111010111101111010000110011100111100010102121122122212112121111111122221112222122121112211221221112222211211222111111111111111111111111", "positions_angstrom": [[9.99, 1.163, 5.675], [6.874, 0.938, 11.37], [0.122, 9.416, 12.083], [6.334, 0.602, 7.465], [10.28, 8.529, 9.599], [7.412, 4.945, 12.793], [8.529, 3.925, 12.1], [10.485, 9.906, 15.262], [8.33, 4.993, 8.168], [7.31, 4.896, 9.432], [10.371, 0.825, 8.832], [4.404, 9.136, 9.972], [8.181, 9.202, 10.889], [9.999, 4.56, 12.266], [10.016, 8.405, 8.056], [2.273, 7.023, 7.285], [2.165, 5.665, 6.387], [6.421, 5.994, 12.033], [5.89, 4.426, 8.751], [10.462, 2.546, 6.464], [2.137, 4.033, 8.457], [7.879, 7.685, 6.242], [4.221, 4.049, 11.768], [8.198, 4.75, 6.551], [9.816, 9.944, 7.555], [5.176, 10.099, 6.913], [4.969, 8.501, 7.135], [7.59, 0.715, 6.447], [5.748, 1.574, 12.362], [6.863, 6.104, 10.441], [8.616, 7.689, 7.68], [5.399, 2.972, 11.556], [0.271, 5.927, 11.883], [9.676, 8.567, 11.148], [2.608, 6.528, 8.81], [8.065, 3.856, 10.495], [9.007, 10.452, 6.23], [3.193, 3.254, 12.87], [3.308, 4.452, 10.539], [7.732, 0.124, 10.297], [2.218, 1.374, 11.104], [3.49, 7.952, 6.691], [5.434, 8.655, 12.835], [9.566, 7.013, 11.584], [9.188, 0.852, 9.878], [4.299, 0.812, 12.389], [8.546, 9.016, 5.478], [1.326, 6.456, 12.948], [6.987, 0.029, 8.83], [0.841, 7.789, 7.334], [8.214, 6.169, 5.708], [1.482, 3.083, 6.104], [5.396, 8.985, 11.2], [2.868, 1.562, 12.612], [6.249, 7.796, 6.397], [5.566, 3.624, 7.352], [2.221, 5.165, 9.61], [6.431, 7.354, 12.847], [1.325, 0.234, 9.035], [2.477, 4.132, 6.872], [10.492, 2.224, 8.047], [8.513, 2.693, 13.116], [4.072, 0.194, 9.428], [2.814, 9.081, 10.552], [4.898, 5.435, 12.177], [5.664, 2.043, 7.665], [4.088, 3.887, 6.724], [4.992, 8.235, 8.724], [2.562, 0.16, 10.095], [6.736, 4.058, 6.304], [0.9, 5.528, 10.413], [9.41, 3.754, 6.121], [3.626, 0.405, 22.508], [9.025, 0.257, 20.309], [2.213, 5.662, 22.993], [4.397, 9.341, 20.17], [2.064, 9.087, 20.916], [8.834, 2.163, 24.472], [8.836, 9.159, 24.474], [2.556, 2.992, 18.52], [1.098, 0.412, 22.708], [6.349, 3.913, 22.708], [0.776, 9.163, 24.52], [6.346, 5.538, 19.264], [10.13, 0.411, 24.1], [8.008, 1.458, 15.623], [0.914, 3.608, 14.928], [2.214, 9.162, 22.993], [2.525, 2.155, 20.96], [8.835, 5.663, 24.475], [5.274, 3.922, 19.957], [9.187, 4.156, 20.358], [7.966, 2.193, 20.831], [3.435, 2.711, 15.835], [10.144, 5.905, 20.247], [4.814, 1.303, 19.39], [3.331, 7.531, 20.35], [6.597, 2.314, 19.156], [8.878, 7.406, 22.515], [3.584, 9.16, 24.466], [8.878, 0.407, 22.517], [0.776, 2.163, 24.521], [0.44, 9.529, 17.071], [5.167, 6.995, 19.809], [2.695, 4.235, 14.923], [6.35, 0.414, 22.707], [3.625, 3.909, 22.51], [1.097, 3.912, 22.705], [4.878, 7.412, 24.094], [2.589, 5.873, 16.044], [7.466, 9.163, 23.0], [2.212, 2.163, 22.992], [7.736, 9.15, 20.868], [6.024, 2.162, 24.521], [7.649, 5.757, 20.876], [7.37, 9.102, 16.534], [0.446, 0.855, 19.965], [4.877, 0.411, 24.093], [10.13, 3.911, 24.099], [6.594, 0.119, 15.382], [7.783, 4.024, 18.883], [1.099, 7.411, 22.707], [6.351, 7.413, 22.709], [3.32, 3.827, 20.282], [4.878, 3.912, 24.094], [6.024, 5.661, 24.522], [5.518, 5.288, 17.508], [4.039, 1.676, 17.38], [0.273, 1.172, 17.201], [7.464, 2.163, 22.999], [3.583, 2.16, 24.463], [3.585, 5.663, 24.464], [0.778, 5.661, 24.519], [10.13, 7.411, 24.099], [2.49, 0.427, 18.312], [8.989, 7.472, 20.285], [3.627, 7.408, 22.508], [10.497, 3.288, 19.23], [9.798, 9.056, 19.299], [8.875, 3.91, 22.517], [7.465, 5.663, 23.001], [6.024, 9.164, 24.521], [3.003, 0.262, 20.268], [7.641, 0.586, 18.861], [0.986, 1.95, 18.631], [1.926, 0.911, 13.684], [10.291, 1.666, 14.696], [6.002, 1.833, 13.941], [4.701, 7.665, 16.446], [8.184, 7.578, 16.819], [2.07, 8.708, 16.188], [1.718, 8.744, 13.67], [7.031, 3.503, 15.123], [7.325, 6.372, 15.828], [6.325, 9.732, 13.651], [9.874, 7.767, 16.835], [2.969, 7.357, 16.831], [6.063, 9.281, 18.732], [2.607, 5.607, 20.806], [2.606, 7.443, 18.507], [7.696, 7.18, 18.55], [5.05, 0.081, 16.662], [5.025, 4.982, 14.848], [3.974, 8.449, 13.418], [5.913, 2.549, 17.287], [5.517, 6.155, 16.019]]}, "structure_after_r2SCAN": {"cell_angstrom": [10.5, 10.5, 30.0], "elements": "O O O Si O O Si O O Si Si Si O O Si Si O Si O Si O Si Si Si O O Si O Si O O O Si Si O O Si O O Si O O Si O O O O O O O O O O Si O Si Si O O Si O O O O O O O O Si O O O O Hf Hf O O O O O O O O Hf Hf O O Hf O O O Hf O O O O Hf Hf O O O O Hf O Hf O O O Hf O Hf Hf O O O O O Hf Hf Hf O O O Hf Hf O O Hf O Hf O O O Hf O Hf O O O O Hf O Hf O Ge O La O O Ge O La La O O O Ge La O O O O O O O Ge", "tags": "0110111100111100010000100000110111010111101111010000110011100111100010102121122122212112121111111122221112222122121112211221221112222211211222111111111111111111111111", "positions_angstrom": [[9.99, 1.163, 5.675], [6.939, 1.011, 11.32], [0.156, 9.597, 11.964], [6.334, 0.602, 7.465], [10.296, 8.507, 9.589], [7.444, 4.984, 12.725], [8.54, 3.941, 12.042], [10.678, 9.78, 15.032], [8.33, 4.993, 8.168], [7.31, 4.896, 9.432], [10.393, 0.824, 8.828], [4.442, 9.177, 9.955], [8.208, 9.207, 10.874], [9.998, 4.587, 12.212], [10.016, 8.405, 8.056], [2.273, 7.023, 7.285], [2.165, 5.665, 6.387], [6.506, 6.073, 11.963], [5.89, 4.426, 8.751], [10.462, 2.546, 6.464], [2.137, 4.033, 8.457], [7.879, 7.685, 6.242], [4.309, 4.143, 11.722], [8.198, 4.75, 6.551], [9.816, 9.944, 7.555], [5.176, 10.099, 6.913], [4.969, 8.501, 7.135], [7.59, 0.715, 6.447], [5.831, 1.663, 12.312], [6.976, 6.169, 10.377], [8.616, 7.689, 7.68], [5.515, 3.093, 11.544], [0.334, 5.92, 11.887], [9.723, 8.63, 11.144], [2.608, 6.528, 8.81], [8.073, 3.847, 10.448], [9.007, 10.452, 6.23], [3.257, 3.285, 12.751], [3.37, 4.46, 10.483], [7.75, 0.126, 10.285], [2.274, 1.454, 10.977], [3.49, 7.952, 6.691], [5.562, 8.729, 12.774], [9.704, 7.104, 11.675], [9.205, 0.849, 9.852], [4.393, 0.897, 12.217], [8.546, 9.016, 5.478], [1.465, 6.35, 12.914], [6.987, 0.029, 8.83], [0.841, 7.789, 7.334], [8.214, 6.169, 5.708], [1.482, 3.083, 6.104], [5.485, 9.075, 11.136], [2.959, 1.609, 12.48], [6.249, 7.796, 6.397], [5.566, 3.624, 7.352], [2.243, 5.16, 9.61], [6.572, 7.442, 12.753], [1.344, 0.215, 8.975], [2.477, 4.132, 6.872], [10.492, 2.224, 8.047], [8.516, 2.671, 12.989], [4.084, 0.198, 9.337], [2.861, 9.137, 10.565], [4.958, 5.582, 11.987], [5.664, 2.043, 7.665], [4.088, 3.887, 6.724], [4.992, 8.235, 8.724], [2.59, 0.193, 10.029], [6.736, 4.058, 6.304], [0.919, 5.525, 10.397], [9.41, 3.754, 6.121], [3.516, 0.211, 22.142], [8.893, 0.066, 19.969], [2.104, 5.467, 22.627], [4.356, 9.079, 19.949], [1.967, 8.927, 20.557], [8.724, 1.969, 24.107], [8.726, 8.965, 24.108], [2.441, 2.701, 18.21], [0.989, 0.218, 22.342], [6.24, 3.719, 22.342], [0.667, 8.968, 24.154], [6.266, 5.343, 18.842], [10.02, 0.217, 23.734], [8.144, 1.48, 15.489], [0.884, 3.51, 14.698], [2.105, 8.967, 22.628], [2.437, 1.944, 20.606], [8.725, 5.469, 24.109], [5.137, 3.726, 19.471], [9.045, 3.994, 20.016], [7.83, 2.012, 20.468], [3.401, 2.53, 15.596], [10.008, 5.727, 19.979], [4.722, 1.06, 19.023], [3.204, 7.336, 20.014], [6.509, 2.089, 18.787], [8.768, 7.212, 22.15], [3.475, 8.965, 24.1], [8.768, 0.213, 22.151], [0.666, 1.968, 24.155], [0.6, 9.375, 16.858], [4.91, 6.693, 19.199], [2.67, 4.113, 14.782], [6.241, 0.22, 22.342], [3.515, 3.715, 22.144], [0.987, 3.717, 22.339], [4.768, 7.217, 23.729], [2.614, 5.555, 16.125], [7.356, 8.969, 22.635], [2.103, 1.969, 22.627], [7.615, 8.936, 20.508], [5.914, 1.968, 24.156], [7.498, 5.545, 20.481], [7.38, 9.099, 16.276], [0.215, 0.854, 19.607], [4.768, 0.217, 23.728], [10.02, 3.717, 23.733], [6.592, 0.24, 15.312], [7.683, 3.781, 18.506], [0.99, 7.217, 22.341], [6.241, 7.219, 22.344], [3.215, 3.631, 19.94], [4.768, 3.717, 23.728], [5.915, 5.467, 24.156], [5.873, 4.951, 16.954], [3.897, 1.331, 17.047], [0.311, 1.026, 16.889], [7.355, 1.969, 22.634], [3.473, 1.966, 24.098], [3.475, 5.469, 24.099], [0.668, 5.466, 24.154], [10.02, 7.217, 23.733], [2.463, -0.022, 17.955], [8.897, 7.318, 19.929], [3.517, 7.213, 22.143], [10.386, 3.334, 18.764], [9.77, 8.9, 19.051], [8.765, 3.716, 22.151], [7.355, 5.468, 22.636], [5.914, 8.97, 24.155], [2.981, 0.049, 19.92], [7.531, 0.367, 18.522], [0.78, 1.933, 18.309], [2.056, 0.871, 13.52], [10.315, 1.508, 14.417], [6.018, 1.892, 13.895], [4.685, 7.431, 16.399], [8.189, 7.566, 16.49], [2.124, 8.434, 15.842], [1.838, 8.73, 13.464], [7.147, 3.502, 15.124], [7.311, 6.455, 15.41], [6.417, 9.852, 13.551], [9.883, 7.683, 16.574], [2.923, 7.14, 16.664], [5.91, 9.042, 18.359], [2.493, 5.402, 20.441], [2.308, 7.454, 18.24], [7.626, 7.038, 18.185], [4.912, -0.22, 16.348], [4.906, 4.971, 14.518], [4.122, 8.438, 13.345], [5.911, 2.093, 16.843], [5.543, 6.086, 15.665]]}, "run_times": ["melt and quench of 2 cells with the learned potential PET-MAD, 64 runs (166 atoms): 2,904 to 7,029 s each on 4 vCPUs (AMD EPYC, Intel Xeon).", "r²SCAN relaxation, 128 runs (166 atoms): 100 to 1,535 s each on 16 vCPUs (AMD EPYC, Intel Xeon).", "HSE06 single point, 4 runs (166 atoms): 404 to 807 s each on 16 vCPUs (AMD EPYC, Intel Xeon)."]}